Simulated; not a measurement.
{"formula": "LiTl3Zr3S8", "space_group": "R-3m", "property": "effective masses", "method": {"name": "r²SCAN without spin–orbit coupling or phonons, as the bare bands' conductivity masses, averaged over each edge's carriers at 300 K", "program": "The DFT code and BoltzTraP2 26.3.1", "known_error": "In our tests against HSE06 with spin–orbit coupling, r²SCAN's mean masses were 8% off for the electrons of 12 semiconductors and 13% off for the holes of nine, which were mostly too light."}, "notes": ["A carrier's mass is the harmonic mean over directions.", "The distance to the next band is the least at one k-point, among the states within 0.1 eV of the edge.", "Spin–orbit coupling on its heavy atoms can change the masses markedly.", "Coordinates of k are in the reciprocal axes of the conventional cell."], "caution": "The crystal's structure or ground state is in some doubt; see the notes after the results.", "structure": {"cell": {"a": 7.512, "c": 22.462}, "sites": [["Li", "3a", 0, 0, 0], ["Tl", "9d", 0.5, 0, 0.5], ["Zr", "9e", 0.5, 0, 0], ["S", "6c", 0, 0, 0.2681], ["S", "18h", 0.1608, 0.8392, 0.6039]], "relaxed_in": "r²SCAN", "starting_structure": "a calculated one from the Alexandria database"}, "values": {"electron_mass_mₑ": 0.87, "electron_masses_by_direction_mₑ": {"in the ab plane": 0.68, "along c": 2.1}, "electron_density_of_states_mass_mₑ": 1.5, "effective_density_of_conduction_states_at_300_K_per_cm3": 4.7e+19, "conduction_bottom_at": "zone-boundary point k = (0, 0, 1.5)", "distance_to_the_next_conduction_band_eV": 0.0, "hole_mass_mₑ": 0.41, "hole_masses_by_direction_mₑ": {"in the ab plane": 1.1, "along c": 0.18}, "hole_density_of_states_mass_mₑ": 0.57, "effective_density_of_valence_states_at_300_K_per_cm3": 1.1e+19, "valence_top_at": "zone-boundary point k = (0, 0, 1.5)", "distance_to_the_next_valence_band_eV": 0.34}, "ground_state": {"method": "r²SCAN", "program": "dft", "energy_above_hull_meV_per_atom": 45, "magnetic_order": "none"}, "notes_on_the_results": {"notes": ["Two bands meet at the conduction bottom, to within 5 meV.", "The remaining notes are on the crystal's structure and ground state.", "Without spin–orbit coupling, a narrow gap in r²SCAN of a compound of Sb, Te, Hg or Tl can be too wide as well as too narrow."]}, "run_times": {"this_property": ["r²SCAN single point with band energies (15 atoms, 25 k-points, bands at 28 k-points): 18 s on 4 vCPUs (Intel Xeon).", "r²SCAN single point with band energies, 5 runs (15 atoms, 25 k-points): from 7 s (bands at 107 k-points) to 30 s (bands at 250 k-points) on 16 vCPUs (Intel Xeon), summing to 99 s.", "BoltzTraP2, band interpolation and Boltzmann transport (15 atoms, 7 bands, 522 irreducible k-points): 15 s on 4 vCPUs (Intel Xeon).", "Together these used 29 vCPU-minutes."]}}